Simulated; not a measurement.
{"formula": "CrZn7", "space_group": "Fm-3m", "property": "optical response and colour of a metal", "method": {"name": "r²SCAN", "program": "dft", "known_error": "In our tests on 21 metals, its reflectance near 633 nm missed the measured one by 4 percentage points in the median, but by 19 to 28 in copper, TiN and AuAl₂, and in an earlier test by 38 in VN."}, "notes": ["The spectrum is that of independent particles, without local fields or spin–orbit coupling. The free electrons' damping isn't calculated, but taken as 0.1 eV. The transitions between bands are smeared by 0.1 eV, and their lifetimes, which would smooth peaks and dips, are left out.", "A reflectance is a flat surface's at normal incidence, and the colour is that of its mirror reflection in daylight. They and ε are means over polarisations. The film is free-standing and has that mean ε, and the sunlight is AM1.5G. The sphere is far smaller than the wavelength, and a value for a range is a mean over photon energy.", "These are the figures of the magnetic order that is given, and can change much with that order. The plasma energy and colour can be far off if the moments are false. Its magnetic order, with its orbitals, has less symmetry than the structure, and so adds to any difference between polarisations. Domains, or warmth, would average that part out.", "The lowest plasmon is taken as the first energy at which ε₁ rises through zero with an ε₂ under 2, or under 5 if that zero is sharp. The strongest peak of energy loss can lie far higher. Over 8 eV ε₁ often grazes zero, so the plasmon can be many eV wide, and another zero could have counted. Its energy hasn't been tested against measurement.", "The remaining notes are on the crystal's structure and ground state.", "r²SCAN puts the magnetic metals Cr, Fe and Co too low in energy beside many of their compounds, so one that has been made can seem unstable, most of all where that element is among its competing phases.", "r²SCAN can give a metal moments that are too large, or that the real one lacks, and can choose the wrong order."], "caution": "The crystal's structure or ground state is in some doubt; see the notes after the results.", "values": {"unscreened_plasma_energy_of_free_electrons_eV": 4.59, "polarisation_of_plasmon_and_onset": "in the direction in which the crystal conducts best", "lowest_plasmon_eV": 13.17, "interband_onset_eV": null, "reflectance_percent": {"450 nm": 71, "550 nm": 70, "633 nm": 73, "650 nm": 73}, "permittivity_at_633_nm": {"ε1": -20, "ε2": 32}, "interband_ε2": {"0.5 eV": 104, "0.75 eV": 92, "1 eV": 83, "1.25 eV": 64, "1.5 eV": 49, "2 eV": 29, "3 eV": 15, "5 eV": 6.4}, "plasmonic_quality_−ε1/ε2_at_633_nm": 0.64, "colour_CIELAB": {"L*": 87, "a*": 2, "b*": 0, "C*": 2}, "sunlight_absorbed_by_an_opaque_piece_percent": 27, "daylight_through_a_10_nm_film_percent": 14, "width_of_hyperbolic_range_eV": null, "absorption_of_a_small_sphere_in_water_um2_per_um3": {"400 to 700 nm": 9.5, "700 to 1350 nm": 2.4}, "mean_interband_ε2_from_800_to_2500_nm": 77}, "structure": {"cell": {"a": 7.678}, "sites": [["Cr", "4a", 0, 0, 0], ["Zn", "4b", 0.5, 0.5, 0.5], ["Zn", "24d", 0, 0.25, 0.25]], "relaxed_in": "r²SCAN", "starting_structure": "a calculated one, made by putting other elements into a structure from the Materials Project or the Crystallography Open Database and relaxing it with the learned potential PET-OMat"}, "ground_state": {"method": "r²SCAN", "program": "dft", "energy_above_hull_meV_per_atom": 41, "magnetic_order": "antiferromagnetic"}, "notes_on_the_results": {"notes": ["The free electrons' plasma energy is 4.59 eV (4.9 along a, 4.9 along b and 4.0 along c). The plasmon is given for light polarised in the direction in which the crystal conducts best. With the transitions between bands, the lowest plasmon lies at 13.17 eV, where that polarisation's ε₁ rises through zero and ε₂, with the free electrons' part, is 0.76.", "For light polarised in the direction in which the crystal conducts best, the ε₂ of the transitions between bands is already over 1 at 0.3 eV, the lowest energy that is looked at, so no onset is given. A clear window, in which it stays under 1 just above the plasmon, is looked for only where the plasmon lies under 5 eV.", "At 633 nm, depending on the polarisation, the reflectance runs from 71 to 77%, a contrast of 6 points.", "The absorption of a small sphere of it in water has no strong, clear peak between 0.5 and 5 eV, but rises to 64 μm² per μm³ by 5 eV. The sphere's plasmon needs ε₁ near −3.5 and a small ε₂.", "From 0.40 eV to 0.98 eV, ε₁ is negative for one polarisation and positive for another. But to count as hyperbolic it has to be larger in size than ε₂ in both, and no such range is 0.05 eV wide. Within that stretch it comes nearest at 0.64 eV, where ε is −23 + 97i along a and 23 + 104i along c.", "The order of its spins splits polarisations that the structure makes alike, so its contrast between polarisations and any hyperbolic range may owe something to that order, and aren't given as values.", "The remaining notes are on the crystal's structure and ground state.", "In its magnetic order, a distortion strains the crystal by up to 1.9%, which is averaged out in the structure that is given."]}, "run_times": {"this_property": ["r²SCAN single point with independent-particle optics (16 atoms, 392 k-points, 196-point k-mesh for the optics, 180 bands, k·p interpolation between the k-points, spin-polarised): 65 s on 16 vCPUs (AMD EPYC)."]}}